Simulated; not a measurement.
{"formula": "Pt5GeSb", "space_group": "P4/mmm", "property": "Bader charges", "method": {"name": "r²SCAN, with Bader's analysis of the density", "program": "our DFT code", "known_error": "In our tests on over 100 crystals, our DFT code's and VASP's mean charges of an element differed by 0.01 e in the median, and by about 0.3 e at most, in perchlorates, where our DFT code's match a calculation with all the electrons."}, "notes": ["Sites are numbered by element in the order of the structure's list, and are given only where an element's atoms differ by 0.05 e or more.", "A Bader charge is not an oxidation state: in a salt it's usually smaller, and in an alloy it also counts how the atoms share the space.", "Our own script averages the atoms' charges, and gives any maximum of the density on a bond between two like atoms of a non-metal or metalloid to those atoms.", "Electrons between the atoms, as in an electride, count as an atom's unless the density has a maximum there.", "The values leave out spin–orbit coupling."], "values": {"mean_charges_e": {"Pt": -0.37, "Ge": 0.86, "Sb": 1.01}, "charges_of_unlike_sites_e": {"Pt1": -0.42, "Pt2": -0.36}, "mean_basin_volumes_Å3": {"Pt": 18.0, "Ge": 10.8, "Sb": 15.4}}, "structure": {"cell": {"a": 3.996, "c": 7.267}, "sites": [["Pt", "1a", 0, 0, 0], ["Pt", "4i", 0, 0.5, 0.2894], ["Ge", "1b", 0, 0, 0.5], ["Sb", "1c", 0.5, 0.5, 0]], "relaxed_in": "r²SCAN", "starting_structure": "a calculated one, made by putting other elements into a structure from the Materials Project or the Crystallography Open Database and relaxing it with the learned potential PET-OMat"}, "ground_state": {"method": "r²SCAN", "program": "our DFT code", "energy_above_hull_meV_per_atom": 56, "magnetic_order": "none"}, "run_times": {"this_property": ["Our DFT code, r²SCAN single point with Bader charges (7 atoms, 810 k-points): 22 s on 4 vCPUs (AMD EPYC)."]}}